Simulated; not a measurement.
{"formula": "YRhB4", "space_group": "Pbam", "property": "phonon spectrum", "method": {"name": "harmonic phonons by finite displacements in r²SCAN", "program": "The DFT code for the forces and phonopy 4.13 for the interpolation, with our own scripts for the force constants and sums", "known_error": "In our tests on crystals that r²SCAN makes metals without moments, the entropy at 298 K was typically 2% from the measured one and at worst 13% too low (13 crystals), the highest optical frequency at Γ, without any longitudinal shift, typically 4% and at worst 14% (14), and the zone's boundary wasn't tested."}, "notes": ["The force constants are from frozen waves at 10 distinct wavevectors, on a superlattice that is at least 11 Å across.", "The electrons are smeared by 0.15 eV, which weakens any anomaly that comes from the Fermi surface.", "The sums over the modes are given whether or not the crystal survives to each temperature, and leave out anharmonicity, thermal expansion and the electrons' part.", "The k-points can move a metal's low modes far: in our tests a denser mesh raised one by half in one metal, and made a large imaginary one real in another.", "An instability that the Fermi surface causes between the calculated wavevectors could be missed, as could a weak one to a uniform strain.", "The Debye temperature is that of a Debye spectrum with the same mean frequency, and can lie far from the usual one, which rests on the sound waves.", "The dispersion's lines are in the reciprocal axes of the conventional cell, and run from Γ up to the wave that doubles the primitive cell. A point with * is interpolated, which is least sure for the lowest branches, and can make a real mode imaginary.", "Wavevectors q are in the reciprocal axes of the conventional cell.", "The remaining notes are on the crystal's structure and ground state.", "A real form can lie above another if it is made at high pressure or temperature. DFT can also misrank two forms, as r²SCAN puts rutile above anatase, and hcp Co above bcc."], "structure": {"cell": {"a": 5.954, "b": 11.547, "c": 3.557}, "sites": [["Y", "4g", 0.131, 0.1489, 0], ["Rh", "4g", 0.142, 0.4057, 0], ["B", "4h", 0.0224, 0.6922, 0.5], ["B", "4h", 0.112, 0.5467, 0.5], ["B", "4h", 0.1368, 0.9692, 0.5], ["B", "4h", 0.2109, 0.8132, 0.5]], "relaxed_in": "r²SCAN", "starting_structure": "a calculated one from the Materials Project"}, "values": {"has_imaginary_modes": false, "highest_frequency_cm-1": 883, "optical_frequencies_at_gamma_cm-1": [95, 111, 126, 136, 140, 158, 158, 159, 164, 170, 171, 176, 178, 184, 185, 199, 200, 204, 211, 241, 242, 320, 341, 374, 409, 414, 423, 427, 433, 433, 438, 441, 446, 451, 458, 465, 475, 477, 488, 517, 526, 533, 546, 583, 584, 586, 588, 591, 592, 596, 599, 603, 621, 628, 647, 700, 700, 714, 720, 767, 773, 786, 790, 839, 855, 860, 873, 878, 880], "frequencies_at_zone_boundary_cm-1": {"q = (0, 1/2, 0)": [60, 60, 77, 77, 112, 112, 136, 136, 145, 145, 161, 161, 170, 170, 176, 176, 187, 187, 199, 199, 208, 208, 241, 241, 333, 333, 384, 384, 422, 422, 426, 426, 439, 439, 449, 449, 450, 450, 460, 460, 482, 482, 511, 511, 559, 559, 587, 587, 591, 591, 594, 594, 601, 601, 607, 607, 629, 629, 704, 704, 712, 712, 768, 768, 788, 788, 856, 856, 864, 864, 877, 877], "q = (1/2, 0, 0)": [106, 106, 127, 127, 136, 136, 150, 150, 151, 151, 164, 164, 165, 165, 167, 167, 186, 186, 202, 202, 205, 205, 240, 240, 347, 347, 404, 404, 407, 407, 423, 423, 444, 444, 455, 455, 460, 460, 472, 472, 495, 495, 521, 521, 547, 547, 558, 558, 578, 578, 597, 597, 598, 598, 610, 610, 619, 619, 678, 678, 733, 733, 763, 763, 788, 788, 832, 832, 872, 872, 883, 883], "q = (1/2, 1/2, 0)": [107, 107, 128, 128, 132, 132, 145, 145, 153, 153, 161, 161, 163, 163, 176, 176, 183, 183, 200, 200, 207, 207, 239, 239, 376, 376, 390, 390, 407, 407, 436, 436, 445, 445, 457, 457, 458, 458, 460, 460, 495, 495, 521, 521, 544, 544, 569, 569, 579, 579, 597, 597, 598, 598, 608, 608, 641, 641, 662, 662, 735, 735, 764, 764, 787, 787, 833, 833, 873, 873, 882, 882], "q = (0, 0, 1/2)": [153, 157, 168, 169, 171, 171, 177, 179, 182, 185, 185, 187, 187, 189, 190, 196, 196, 197, 203, 212, 215, 233, 236, 237, 300, 314, 340, 388, 388, 407, 429, 433, 448, 460, 461, 466, 470, 470, 476, 478, 490, 500, 507, 525, 528, 528, 538, 546, 575, 600, 600, 607, 614, 614, 622, 624, 628, 639, 685, 687, 707, 723, 754, 758, 769, 775, 836, 839, 840, 851, 855, 866], "q = (0, 1/2, 1/2)": [156, 156, 168, 168, 175, 175, 179, 179, 179, 179, 185, 185, 191, 191, 196, 196, 199, 199, 200, 200, 226, 226, 236, 236, 318, 318, 369, 369, 407, 407, 429, 429, 432, 432, 463, 463, 468, 468, 474, 474, 478, 478, 520, 520, 536, 536, 565, 565, 600, 600, 602, 602, 608, 608, 614, 614, 626, 626, 696, 696, 707, 707, 754, 754, 773, 773, 840, 840, 849, 849, 857, 857], "q = (1/2, 0, 1/2)": [159, 159, 169, 169, 172, 172, 180, 180, 180, 180, 183, 183, 190, 190, 199, 199, 202, 202, 205, 205, 217, 217, 239, 239, 338, 338, 401, 401, 408, 408, 436, 436, 454, 454, 463, 463, 471, 471, 483, 483, 498, 498, 514, 514, 526, 526, 565, 565, 576, 576, 599, 599, 607, 607, 619, 619, 622, 622, 666, 666, 720, 720, 755, 755, 775, 775, 813, 813, 858, 858, 876, 876], "q = (1/2, 1/2, 1/2)": [159, 159, 170, 170, 171, 171, 178, 178, 182, 182, 189, 189, 190, 190, 197, 197, 200, 200, 208, 208, 217, 217, 237, 237, 356, 356, 373, 373, 428, 428, 436, 436, 444, 444, 465, 465, 470, 470, 486, 486, 500, 500, 510, 510, 512, 512, 575, 575, 583, 583, 599, 599, 612, 612, 619, 619, 622, 622, 657, 657, 717, 717, 758, 758, 774, 774, 813, 813, 860, 860, 874, 874]}, "dispersion_cm-1": {"(ζ, 0, 0)": {"ζ = 0": [0, 0, 0, 95, 111, 126, 136, 140, 158, 158, 159, 164, 170, 171, 176, 178, 184, 185, 199, 200, 204, 211, 241, 242, 320, 341, 374, 409, 414, 423, 427, 433, 433, 438, 441, 446, 451, 458, 465, 475, 477, 488, 517, 526, 533, 546, 583, 584, 586, 588, 591, 592, 596, 599, 603, 621, 628, 647, 700, 700, 714, 720, 767, 773, 786, 790, 839, 855, 860, 873, 878, 880], "ζ = 1/4*": [60, 75, 110, 111, 126, 128, 141, 142, 152, 155, 159, 162, 165, 169, 174, 179, 185, 189, 192, 202, 208, 209, 240, 241, 331, 351, 374, 401, 409, 412, 416, 444, 448, 449, 455, 456, 457, 458, 464, 472, 485, 489, 505, 522, 542, 553, 561, 574, 582, 583, 595, 596, 598, 599, 601, 608, 626, 646, 680, 696, 726, 728, 765, 767, 787, 789, 831, 846, 863, 873, 881, 883], "ζ = 1/2": [106, 106, 127, 127, 136, 136, 150, 150, 151, 151, 164, 164, 165, 165, 167, 167, 186, 186, 202, 202, 205, 205, 240, 240, 347, 347, 404, 404, 407, 407, 423, 423, 444, 444, 455, 455, 460, 460, 472, 472, 495, 495, 521, 521, 547, 547, 558, 558, 578, 578, 597, 597, 598, 598, 610, 610, 619, 619, 678, 678, 733, 733, 763, 763, 788, 788, 832, 832, 872, 872, 883, 883]}, "(0, ζ, 0)": {"ζ = 0": [0, 0, 0, 95, 111, 126, 136, 140, 158, 158, 159, 164, 170, 171, 176, 178, 184, 185, 199, 200, 204, 211, 241, 242, 320, 341, 374, 409, 414, 423, 427, 433, 433, 438, 441, 446, 451, 458, 465, 475, 477, 488, 517, 526, 533, 546, 583, 584, 586, 588, 591, 592, 596, 599, 603, 621, 628, 647, 700, 700, 714, 720, 767, 773, 786, 790, 839, 855, 860, 873, 878, 880], "ζ = 1/4*": [31, 41, 61, 84, 102, 131, 138, 139, 147, 154, 159, 163, 170, 171, 174, 178, 183, 190, 198, 199, 206, 210, 241, 242, 324, 340, 378, 399, 407, 426, 429, 434, 436, 439, 440, 448, 451, 457, 462, 463, 478, 487, 513, 518, 549, 553, 586, 586, 587, 587, 592, 595, 595, 600, 603, 618, 628, 640, 701, 703, 712, 718, 767, 770, 787, 789, 846, 855, 860, 874, 874, 879], "ζ = 1/2": [60, 60, 77, 77, 112, 112, 136, 136, 145, 145, 161, 161, 170, 170, 176, 176, 187, 187, 199, 199, 208, 208, 241, 241, 333, 333, 384, 384, 422, 422, 426, 426, 439, 439, 449, 449, 450, 450, 460, 460, 482, 482, 511, 511, 559, 559, 587, 587, 591, 591, 594, 594, 601, 601, 607, 607, 629, 629, 704, 704, 712, 712, 768, 768, 788, 788, 856, 856, 864, 864, 877, 877]}, "(0, 0, ζ)": {"ζ = 0": [0, 0, 0, 95, 111, 126, 136, 140, 158, 158, 159, 164, 170, 171, 176, 178, 184, 185, 199, 200, 204, 211, 241, 242, 320, 341, 374, 409, 414, 423, 427, 433, 433, 438, 441, 446, 451, 458, 465, 475, 477, 488, 517, 526, 533, 546, 583, 584, 586, 588, 591, 592, 596, 599, 603, 621, 628, 647, 700, 700, 714, 720, 767, 773, 786, 790, 839, 855, 860, 873, 878, 880], "ζ = 1/4*": [101, 107, 141, 142, 150, 152, 165, 166, 172, 173, 175, 178, 183, 184, 186, 190, 191, 192, 195, 199, 199, 203, 238, 239, 310, 328, 360, 396, 401, 408, 428, 431, 448, 456, 460, 461, 465, 466, 469, 481, 485, 493, 495, 521, 531, 536, 564, 569, 582, 592, 593, 606, 608, 609, 610, 618, 627, 644, 692, 694, 710, 722, 762, 765, 776, 781, 840, 849, 852, 861, 867, 871], "ζ = 1/2": [153, 157, 168, 169, 171, 171, 177, 179, 182, 185, 185, 187, 187, 189, 190, 196, 196, 197, 203, 212, 215, 233, 236, 237, 300, 314, 340, 388, 388, 407, 429, 433, 448, 460, 461, 466, 470, 470, 476, 478, 490, 500, 507, 525, 528, 528, 538, 546, 575, 600, 600, 607, 614, 614, 622, 624, 628, 639, 685, 687, 707, 723, 754, 758, 769, 775, 836, 839, 840, 851, 855, 866]}}, "density_of_states": {"bin_width_cm-1": 50, "percent_of_modes": [0, 1, 5, 21, 7, 0, 2, 3, 8, 12, 5, 8, 8, 3, 3, 6, 3, 6]}, "mean_frequency_cm-1": 449, "mean_frequency_by_element_cm-1": {"Y": 184, "Rh": 190, "B": 581}, "debye_temperature_of_the_mean_frequency_K": 862, "widest_gap_cm-1": 58, "branch_groups": [{"branches": 24, "range_cm-1": [0, 242], "kinetic_energy_percent": {"Y": 49, "Rh": 48}}, {"branches": 34, "range_cm-1": [300, 647], "kinetic_energy_percent": {"B": 98}}, {"branches": 4, "range_cm-1": [657, 735], "kinetic_energy_percent": {"B": 99}}, {"branches": 4, "range_cm-1": [751, 790], "kinetic_energy_percent": {"B": 100}}, {"branches": 6, "range_cm-1": [813, 883], "kinetic_energy_percent": {"B": 100}}], "zero_point_energy_meV_per_atom": 83.6, "vibrational_free_energy_meV_per_atom": {"50 K": 84, "100 K": 83, "200 K": 77, "298 K": 65, "600 K": -5, "1000 K": -149}, "vibrational_entropy_J_per_K_mol_atoms": {"50 K": 0.5, "100 K": 2.8, "200 K": 8.9, "298 K": 14.7, "600 K": 28.6, "1000 K": 40.4}, "isochoric_heat_capacity_J_per_K_mol_atoms": {"50 K": 1.5, "100 K": 5.6, "200 K": 12.3, "298 K": 16.8, "600 K": 22.2, "1000 K": 23.9}, "isochoric_specific_heat_at_298_K_J_per_g_K": 0.43, "mean_on_site_force_constant_N_per_m": {"Y": 192, "Rh": 250, "B": 231}, "rms_displacement_along_one_axis_at_298_K_Å": {"Y": 0.055, "Rh": 0.053, "B": 0.064}, "rms_displacement_along_one_axis_at_0_K_Å": {"Y": 0.033, "Rh": 0.031, "B": 0.055}, "rms_displacement_by_axis_at_298_K_Å": {"Y": {"a": 0.054, "b": 0.055, "c": 0.056}, "Rh": {"a": 0.052, "b": 0.051, "c": 0.055}, "B": {"a": 0.061, "b": 0.062, "c": 0.069}}}, "ground_state": {"method": "r²SCAN", "program": "dft", "energy_above_hull_meV_per_atom": 7, "magnetic_order": "none"}, "notes_on_the_results": {"notes": ["The zone's boundary is listed only where a wave doubles the cell. The softest mode there has 49% of its kinetic energy on Rh, 35% on Y and 16% on B, and moves the atoms mostly along c.", "The remaining notes are on the crystal's structure and ground state.", "The crystal lies 7 meV per atom above another structure of this formula, one built by analogy with a form of YNiB₄, in space group I4/mmm."]}, "run_times": {"this_property": ["r²SCAN single point, 142 runs: from 29 s (24 atoms, 512 k-points) to 13 min (96 atoms, 128 k-points) on 16 vCPUs, summing to 7.5 h.", "phonopy, phonon spectrum and thermal properties from given force constants (24 atoms): 2 s on 4 vCPUs (AMD EPYC).", "phonopy, phonon density of states from given force constants (24 atoms): 1 s on 4 vCPUs (AMD EPYC).", "phonopy, phonon dispersion from given force constants (24 atoms): 1 s on 4 vCPUs (AMD EPYC).", "Together these used 120 vCPU-hours."]}}